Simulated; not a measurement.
{"fragment": "SiH4", "formula": "SiH4", "covered_by": "Si*, 24 in the cell, or 15.2 a nm²", "face": "MnP-type RhSi(011)", "about": "Part of a network of reactions for the thermal atomic layer deposition of RhSi on itself. The slab was cut from the crystal at rev-vdW-DF2's lattice (a = 5.570, b = 3.107, c = 6.393 Å), and is 7.0 Å thick, with its lowest 50% of atoms held and Si outermost. In rev-vdW-DF2 it had the lowest surface energy of 38 endings of 9 low-index faces that aren't polar, each in its smallest cell, at chemical potentials midway between those of the film's equilibria with its two neighbouring solids. In rev-vdW-DF2's tests of this slab with Cl, CO and an adatom, a finer k-mesh than the energies' moved an energy of adsorption by up to 0.02 eV (1.2%), and more held layers by 0.05 eV (3.8%), where the percentages are of those energies' mean size. The film is taken to be this form of the crystal, though it may grow in another, or be amorphous.", "method": "Plane-wave PAW DFT in our DFT code. rev-vdW-DF2 made the structures and vibrations, from starts that learned potentials proposed, and r²SCAN+rVV10, optB88-vdW and RPBE are single points on those structures. optB88-vdW is close kin to rev-vdW-DF2, so their agreement shows little. RPBE has no dispersion, so it binds large fragments too weakly, to the slab and to each other. A star marks what is adsorbed. Energies are electronic, with no zero-point energy unless they say so. PET-MAD ran with D3 dispersion. The slab is Rh48Si48, with its lowest 48 atoms held, in a cell of 1.58 nm² by 27.5 Å, with a dipole correction. Its k-mesh is 2×2 shifted for structures and 2×2 shifted for energies, which are extrapolated from a Gaussian smearing of 0.2 eV. Each energy had a search for lower electronic states. rev-vdW-DF2's also tested for a magnet, and the other methods have spin only where it found one. In a bond or a structure the slab's atoms are marked (s) and the layer's (l), and z is from the slab's highest atom under the layer alone. Atoms count as bonded within 1.22 times the sum of their covalent radii plus 0.1 Å, and hollows of different stacking aren't told apart. Wavenumbers are with the slab held still, so by the reduced mass the stretch of a bond to one of its atoms is too low, by up to about half where that atom is much the lighter. The layer is held still too, so the stretch of a heavy atom's bond to one of its light atoms can be several times too low. The layer serves as the surface. Its atoms stay near their places in the lowest arrangement found in which all touch the slab, and none of the slab's moves by over about 1.8 Å. Each energy is taken against that layer alone. Whatever the equation names is added to the whole layer. Whether such a layer would form, or last at a process's temperature, isn't tested here.", "the_layer_alone_in_rev-vdW-DF2": {"copies_by_their_bonds": {"Si to 2 Rh and 1 Si": 8, "Si to 1 Si": 7, "Si to 1 Rh and 1 Si": 5, "Si to 1 Rh and 2 Si": 4}, "contacts_of_bonding_length_between_copies": {"Si–Si": 34}}, "known_errors": ["Against 9 binding energies of H, O and small molecules on Ru, Rh and Ir, derived from measurements, the mean absolute error was 0.33 eV (29% of the mean size) in rev-vdW-DF2, 0.49 (43%) in r²SCAN+rVV10, 0.33 (29%) in optB88-vdW and 0.29 (25%) in RPBE. In rev-vdW-DF2, all of them were too strong. RPBE's error is mostly that of NH₃ and two alkanes, which it binds too weakly or not at all. In rev-vdW-DF2, 7 differences between them of over 0.2 eV (0.61 on average) were 25% off, and 100% had the right sign. So rev-vdW-DF2 missed our pass mark (0.2 eV and 25%, with differences under 50% off and 85% right in sign). Trends between faces are barely tested. No measured case had a halogen, a precursor or a large ligand, or was on Mo or a compound.", "That check is of clean faces. Among spectators only two values were checked, water's binding among O on Ru and CO's barrier to burning among O on Rh (with 0.44 of a layer, against the measured 0.5), and the mean absolute error was 0.18 eV (20% of the mean size) in rev-vdW-DF2, 0.33 (37%) in r²SCAN+rVV10, 0.18 (21%) in optB88-vdW and 0.27 (30%) in RPBE. These are too few for a pass.", "A lower arrangement may exist. A fragment that is no step's reactant has seldom had such a start.", "Of 161 random states and tops on covered faces, a search twice as long from another seed found one lower by over 0.1 eV for 29 (18%), by 1.12 eV at most, and only a higher one for 25. It found one for 1 of the 2 that had none.", "In 14 random cases with no spin in the narrower cells, VASP's r²SCAN+rVV10 gave the saddles' heights over their two ends within 0.008 eV of this program's on average (1.0% of their mean size), and 0.04 eV at worst."], "search": "The learned potential PET-MAD relaxed 32 starts, and then 16 changes to the lowest. The starts brought the free molecule down onto the layer, so a lower form may lie behind a barrier. Another learned potential relaxed the lowest again, with more starts. DFT relaxed 5 of the proposed structures.", "reaction": "SiH4(g) → SiH4*", "its_energy_eV": {"covered": {"rev-vdW-DF2": -0.29, "r²SCAN+rVV10": -0.28, "optB88-vdW": -0.35, "RPBE": 0.16, "range": "0.51 eV, 189% of their mean size (0.07 eV without RPBE)", "signs": "differ, but only by RPBE's"}, "clean": {"rev-vdW-DF2": -0.42, "r²SCAN+rVV10": -0.51, "optB88-vdW": -0.37, "RPBE": 0.14}}, "rise_from_the_clean_face_eV": {"rev-vdW-DF2": 0.13, "r²SCAN+rVV10": 0.23, "optB88-vdW": 0.02, "RPBE": 0.01, "range": "0.22 eV, of values near zero (0.21 eV without RPBE)", "signs": "too near zero to tell"}, "in_rev-vdW-DF2": {"bonded": "no bond to the slab", "bonded_on_the_clean_face": "Si to 1 Rh; H to 1 Rh", "bonds_to_the_slab_Å": "none, and the nearest contact is 3.20 Å", "own_bonds_Å": {"Si1–H2": 1.49, "Si1–H3": 1.49, "Si1–H4": 1.49, "Si1–H5": 1.49}, "bader_charge_e": -0.03, "bader_charges_e": {"Si1": 2.61, "H2": -0.66, "H3": -0.67, "H4": -0.65, "H5": -0.66}, "work_function_eV": {"the_layer_alone": 4.76, "with_it": 4.72}, "wavenumbers_cm-1": "47 52 70 101 113 142 867 873 879 935 938 2150 2153 2167 2177", "structure_Å": "Si1 0.00 0.00 4.70; H2 0.89 1.15 4.35; H3 -0.94 -0.25 3.57; H4 -0.79 0.33 5.93; H5 0.83 -1.22 4.94"}, "notes": ["SiH4* is bound differently on the clean face (Si to 1 Rh; H to 1 Rh), so the two faces' values are of unlike states."], "run_times": ["a search for a fragment's layers with the learned potential PET-MAD (132 atoms): 6,828 s on 16 vCPUs (AMD EPYC).", "anneals by molecular dynamics, and relaxations with a learned potential, and not DFT (120 atoms): 67 s on one shared H100.", "relaxations with a learned potential, and not DFT, 2 runs (120 to 125 atoms): 1 to 8 s each on one shared H100.", "rev-vdW-DF2 relaxation of a slab in our DFT code, 9 runs (120 to 125 atoms): 104 to 1,340 s each on 16 vCPUs (AMD EPYC, Intel Xeon).", "rev-vdW-DF2 single point on a slab in our DFT code, with a search for lower electronic states, 4 runs (120 to 125 atoms): 88 to 606 s each on 16 vCPUs (AMD EPYC, Intel Xeon).", "a search for a fragment's poses with the learned potential PET-MAD (125 atoms): 266 s on 16 vCPUs (AMD EPYC).", "r²SCAN+rVV10 single point on a slab in our DFT code, with a search for lower electronic states, 2 runs (120 to 125 atoms): 208 to 298 s each on 16 vCPUs (AMD EPYC, Intel Xeon).", "optB88-vdW single point on a slab in our DFT code, with a search for lower electronic states, 2 runs (120 to 125 atoms): 79 to 98 s each on 16 vCPUs (Intel Xeon).", "RPBE single point on a slab in our DFT code, with a search for lower electronic states, 2 runs (120 to 125 atoms): 33 to 44 s each on 16 vCPUs (AMD EPYC).", "rev-vdW-DF2 force constants of an adsorbate by finite differences in our DFT code (125 atoms): 624 s on 16 vCPUs (AMD EPYC)."]}